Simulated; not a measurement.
{"formula": "CrMnNi2", "space_group": "I-4m2", "property": "orbital make-up of the electronic states", "method": {"name": "r²SCAN, with Löwdin's projections of the states", "program": "our DFT code", "known_error": "In our tests on 61 crystals, our DFT code and VASP agreed within 0.05 eV on a centre and 1 point on a share nine times in ten, but another choice of orbitals often changes a share by 10 to 60% of itself, and typically moves a centre by 0.1 eV, or by 0.3 for an early metal's d and 0.7 for a metal's p."}, "notes": ["Our DFT code projects the states on free atoms' orbitals, made orthogonal by Löwdin's method, and our own script averages over energy, so counts and shares are approximate.", "A shell's centre is the mean energy of the middle 80% of its filled states, over all its element's atoms, and its marks are the means around their 10% and 90% points. Its count includes its share of the bonds, so a formally empty shell has one too.", "Energies are from the Fermi level, and states are counted down to −12 eV, or −17 for Cr 3d. A shell may have gaps between its marks, so its centre is a mean and needn't be a level. Weight in a distant band can pull a mark far out, and the centre too.", "Densities of states are of both spins, and are converged to about 5%, except beside narrow peaks and in dips. Those at the Fermi level are averaged over about 0.1 eV, so beside a steep edge they take in its tail.", "The rest of the states lies in shells that aren't named, such as most elements' outer s, or in no orbital, as between the atoms. Most metals' empty p shells aren't projected on, so their neighbours' counts and shares take in part of that weight.", "The remaining notes are on the crystal's structure and ground state.", "r²SCAN puts the magnetic metals Cr, Fe and Co too low in energy beside many of their compounds, so one that has been made can seem unstable, most of all where that element is among its competing phases.", "r²SCAN can give a metal moments that are too large, or that the real one lacks, and can choose the wrong order."], "values": {"filled_shells": {"Cr 3d": {"electrons_per_atom": 5.1, "centre_eV": -2.31, "lower_mark_eV": -4.3, "upper_mark_eV": -0.5}, "Mn 3d": {"electrons_per_atom": 5.7, "centre_eV": -2.76, "lower_mark_eV": -4.4, "upper_mark_eV": -0.9}, "Ni 3d": {"electrons_per_atom": 8.8, "centre_eV": -2.12, "lower_mark_eV": -3.8, "upper_mark_eV": -0.8}}, "states_at_the_fermi_level_per_eV_per_atom": 1.06, "mean_states_per_eV_per_atom_in_ranges_from_the_fermi_level": {"−1.5 to 0 eV": 1.47, "−0.3 to 0 eV": 0.99, "0 to 0.3 eV": 0.87, "0 to 1.5 eV": 0.53}, "shares_at_the_fermi_level_percent": {"Ni 3d": 56, "Cr 3d": 24, "Mn 3d": 9, "the rest": 11}, "states_at_the_fermi_level_per_eV_per_atom_of_its_element": {"Cr 3d": 1.02, "Mn 3d": 0.38, "Ni 3d": 1.18}}, "structure": {"cell": {"a": 3.621, "c": 7.265}, "sites": [["Cr", "2a", 0, 0, 0], ["Mn", "2c", 0, 0.5, 0.25], ["Ni", "2b", 0, 0, 0.5], ["Ni", "2d", 0, 0.5, 0.75]], "relaxed_in": "r²SCAN", "starting_structure": "a calculated one from the Alexandria database"}, "ground_state": {"method": "r²SCAN", "program": "our DFT code", "energy_above_hull_meV_per_atom": 105, "magnetic_order": "ferrimagnetic"}, "notes_on_the_results": {"notes": ["Within 1.5 eV of the Fermi level the density of states, per eV and atom and averaged over about 0.1 eV, is highest (2.51) at the lower end of that range. Within 1.5 eV of the Fermi level it is lowest (0.34) at +1.05 eV."]}, "run_times": {"this_property": ["Our DFT code, r²SCAN single point with density of states (4 atoms, 11×11×11 k-mesh, 20×20×20 k-mesh for the density of states, spin-polarised): 44 s on 16 vCPUs (Intel Xeon)."]}}